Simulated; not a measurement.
{"material": "amorphous SiO₂/largely crystalline HfO₂ with an oxide layer of 75% Pr and 25% P", "family": "dipole layers between amorphous silica and largely crystalline hafnia", "design": {"dopant": "Pr", "codopant": "P", "share": 25}, "added_cations_1e14_per_cm2": {"P": 1.81, "Pr": 5.44}, "method": "Learned potentials made this structure. NEP89 quenched the two films, and PET-MAD relaxed them, and then, with every mass set to 25 u, melted the middle of the stack at 5000 K, held it at 3200 K for 4.5 ps, cooled it to 1400 K in 9 ps and then to 100 K, and relaxed it. r²SCAN in our DFT code at 500 eV (PAW, Γ point, dipole correction) then relaxed it for up to 12 steps, towards 0.12 eV/Å. Atoms tagged 0 stayed where the potentials put them, and those tagged 2 moved as one body. The undoped stacks' and crystalline oxides' values were calculated beforehand in our DFT code, with the same PAW files. A threshold shift is the vacuum step of a blank, which is the same stack with a layer of HfO₂, less this stack's. The learned potential is poor for open 4f shells, so it melted La in place of Pr, and only the DFT relaxation tells the two apart. There Pr is trivalent, with its 4f electrons held in the core, so their levels are left out of the gap. In trials with P alone, no chain of bonds joined the silica to the hafnia in 3 of 16 cells. The shift of such a cell is that of two separate faces with the oxide between them, and not of a bonded gate stack.", "check_against_measurements": {"summary": "This method missed its check against measured shifts twice. At first, against the stack with no layer, only three of La, Al, Y, Mg and Sc had the right sign, where four were asked. The blank was brought in after that, and Ti, Ta, Sr and three lanthanides were tried, the last with Y standing in for them in the melt. Differences between layers were then 0.32 V off (root mean square), where 0.25 was allowed and predicting no change gives 0.44. Against the blank, ten of the 11 shifts were too negative, and two of the three measured as positive weren't reproduced. The most negative shift was about twice the largest reported for it, and for the four new elements with negative measured shifts, differences were no better than predicting none. So the check supports a large change's direction, and not its size. Most measured doses are unknown, and two values are inferred from abstracts. The other elements, and the gap, thickness and energy, are unchecked.", "properties": {"threshold shift": {"bar": "missed, with differences between layers 0.32 V off, where 0.25 was allowed and predicting no change gives 0.44, and two of three measured positive shifts not reproduced", "least_change_taken_as_resolved": "0.75 V"}}}, "limits": "There is no silicon channel, gate metal or fixed charge, and the layer was put at the interface by hand. The potentials have no explicit long-range electrostatics. PET-MAD's energies favour large dipoles more than r²SCAN's do, so it probably exaggerates differences between layers. The slab's free faces can set its gap. The melt's height is fixed by an assumed volume for each oxide, which the added thickness mostly repeats.", "caution": "Some of these results are doubtful; see the notes after them.", "zero_of_the_shifts": "The blank only adds HfO₂ to HfO₂, which should shift nothing, yet its vacuum step lies 0.26 ± 0.05 V from that of the stack with no layer, for an unknown cause. So the zero of these shifts is unsure by about that much, and those from the blank were mostly more negative than the measured ones.", "cells": 127, "threshold_shift_V": {"mean": -0.484, "standard_error": 0.085}, "added_thickness_angstrom": {"mean": 3.004, "standard_error": 0.024}, "slab_gap_r2SCAN_plus_HSE06_opening_eV": {"mean": 4.954, "standard_error": 0.045}, "energy_per_cation_from_crystalline_oxide_eV": {"mean": -0.746, "standard_error": 0.034}, "single_cells_shifts_V": [1.52, -3.05, -0.51, -0.08, -1.57, 0.38, -2.14, -0.37, -2.48, -0.4, -1.6, 0.48, -0.53, 0.45, -0.72, -0.26, -0.83, 0.19, -0.21, 0.59, -0.65, -0.94, 0.66, -0.24, -1.42, -0.7, -0.58, -1.51, 0.92, -0.24, -1.2, -2.62, -0.22, -1.02, 0.88, -0.9, -0.51, -0.79, -0.57, -1.01, 0.97, -0.89, -0.31, -0.61, -1.49, 0.37, 0.25, -0.88, -0.29, -0.36, 0.08, 0.4, 0.35, 0.45, -0.69, 1.1, -0.13, -0.98, 0.13, -1.77, 0.26, -1.04, 0.02, -0.88, -0.53, 0.64, -1.33, -0.98, -0.2, -0.29, 0.86, 0.31, -1.65, -0.48, -1.18, 0.81, -0.45, -3.08, -3.44, 0.06, -0.17, -1.09, -2.18, 0.24, -2.99, 0.03, 0.92, -0.54, -1.21, -0.8, -0.79, 0.78, 1.81, 0.28, 1.52, -1.85, 0.45, -1.44, -1.67, -1.55, -0.73, 0.2, 0.27, 0.11, -0.39, -0.49, -1.33, -0.42, -0.88, -1.46, 0.17, -0.5, -0.6, -0.55, -0.29, -0.78, -1.29, -0.75, -0.22, -0.01, 0.44, 1.34, -0.85, 0.04, -0.66, -0.73, -0.23], "report": "Means over 127 cells, each ± its standard error. Learned potentials melted, quenched and relaxed them, and r²SCAN relaxed their middles further.\nLeft out: 1 because an atom of the melt reached an outer face.\nThreshold shift from the blank: −0.48 ± 0.09 V. Single cells scatter by 0.96 V, with quartiles of −0.96, −0.49 and +0.18 V.\nThat is a dipole of −0.18 ± 0.03 D for each added cation, counted positive where the hafnia's side is positive.\nFrom the stack with no layer, the shift would be −0.22 ± 0.08 V. The check against measurements didn't settle which zero is better.\nFormal ionic charges on the same atoms, with no electronic screening, would give −0.36 ± 0.35 V from the blank.\nIn 4 of the cells, HSE06 at fixed atoms moves the shift by −0.00 ± 0.03 V. That isn't included.\nNo measured shift was compared for P.\nNo measured shift was compared for Pr.\nP: effective coordination number 3.9, with P–O bonds of 1.54 Å. Of its oxygens, 13% also bind Si and 43% Hf. Its depths have a standard deviation of 1.2 Å.\nPr: effective coordination number 5.5, with Pr–O bonds of 2.42 Å. Of its oxygens, 39% also bind Si and 53% Hf. Its depths have a standard deviation of 2.0 Å.\nAgainst the stack with no layer, Si–O–Si bridges change by −1.0 ± 0.2 a cell, and oxygens on just one Si by +2.0 ± 0.3. Against the blank, whose HfO₂ itself opens about two bridges, they change by +1.1 ± 0.1 and −2.1 ± 0.3.\nThickness added to the stack with no layer: +3.00 ± 0.02 Å. The melt was held 3.15 Å taller, by an assumed 43.4 Å³ for each added cation with its oxygen, so this thickness mostly repeats an input.\nGap of the whole slab: 4.95 ± 0.05 eV, against 5.09 in the blank. It is r²SCAN's mean of 3.92 eV, plus the 1.04 eV that HSE06 adds in 4 of the cells.\nIn r²SCAN the highest filled state lies 95% on O, with 27% in the two unmelted outer layers. In r²SCAN the lowest empty state lies 47% on O, 40% on Hf, 7% on Pr, 6% on Si, with 61% in the two unmelted outer layers. A state's shares are as our DFT code divides it among the atoms, and another division would give other shares.\nEnergy to take in a cation from P₂O₅ (space group 62, relaxed in r²SCAN in VASP) and Pr₂O₃ (space group 206, relaxed in r²SCAN in VASP): −0.75 ± 0.03 eV. It includes what the fast quench leaves in the glass.\nThe learned potential is poor for open 4f shells, so it melted La in place of Pr, and only the DFT relaxation tells the two apart. There Pr is trivalent, with its 4f electrons held in the core, so their levels are left out of the gap.\nIn trials with P alone, no chain of bonds joined the silica to the hafnia in 3 of 16 cells. The shift of such a cell is that of two separate faces with the oxide between them, and not of a bonded gate stack.\nr²SCAN's root mean square force on the melted atoms was 0.24 eV/Å before it relaxed them. The largest force left in a cell has a median of 0.11 eV/Å, and is at most 2.80.", "notes_on_the_results": {"known_limit": "Where our DFT code holds a lanthanide's 4f shell in the core, it uses pslibrary's PAW files with an added f projector. That projector was set by agreement with VASP, so a repeat in VASP isn't wholly independent. "}, "run_times": ["melt and quench of 2 cells with the learned potential PET-MAD, 64 runs (166 atoms): 2,110 to 5,185 s each on 4 vCPUs (AMD EPYC, Intel Xeon).", "r²SCAN relaxation in our DFT code, 127 runs (166 atoms): 153 to 1,042 s each on 16 vCPUs (AMD EPYC, Intel Xeon).", "HSE06 single point in our DFT code, 4 runs (166 atoms): 473 to 722 s each on 16 vCPUs (AMD EPYC)."]}